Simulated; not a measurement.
{"formula": "CdSe", "space_group": "P6_3mc", "property": "the phonon spectrum, its stability, and the vibrational entropy and zero-point energy", "method": {"name": "harmonic phonons, starting from the crystal as relaxed in r²SCAN+rVV10", "program": "dft", "settings": {"functional": "r2SCAN"}, "run_in": "r²SCAN+rVV10", "as_run": ["Harmonic phonons with r²SCAN+rVV10, by frozen waves at 8 distinct wavevectors, interpolated by phonopy from a superlattice that is at least 14 Å across. The LO–TO splitting is from Born charges and ε∞ found by perturbation theory with r²SCAN."], "by_quantity": ["standard entropy: r²SCAN+rVV10, harmonic, at 298 K", "heat capacity: r²SCAN+rVV10, harmonic, at constant volume, at 298 K", "highest phonon at Γ without LO–TO splitting: r²SCAN+rVV10, harmonic"], "in_general": "Force constants come from frozen waves, after relaxing the crystal again if the functional is another, and the LO–TO splitting from Born charges. Anharmonicity is left out, so a structure that heat keeps stable can have imaginary modes. Soft modes depend strongly on the cell, and therefore on the functional. Nine in ten simple crystals' entropies lie within 6% of measured ones (76 tests; CRC Handbook; Robie and Hemingway, 1995). The DFT code gives the forces and Born charges. Our own scripts find the force constants and frequencies at the calculated wavevectors. phonopy interpolates between them, and the scripts sum over its modes."}, "notes": ["Harmonic phonons with r²SCAN+rVV10, by frozen waves at 8 distinct wavevectors, interpolated by phonopy from a superlattice that is at least 14 Å across. The LO–TO splitting is from Born charges and ε∞ found by perturbation theory with r²SCAN.", "Dispersion: every mode's frequency in cm⁻¹ along three lines from Γ, in the reciprocal axes of the conventional cell, up to the wave that doubles the primitive cell. A point with * is interpolated. At ζ = 0 the modes have the field of a long wave along that line."], "values": {"has_no_imaginary_phonon_by_r²SCAN+rVV10": true, "lowest_optical_phonon_at_Γ_(negative_if_imaginary)_by_r²SCAN+rVV10_in_cm⁻¹": 32, "highest_phonon_at_Γ_without_the_LO_shift_by_r²SCAN+rVV10_in_cm⁻¹": 188, "lowest_phonon_among_the_waves_that_double_the_cell_(negative_if_imaginary)_by_r²SCAN+rVV10_in_cm⁻¹": 27, "most_imaginary_phonon_(negative_or_0_if_there_is_none)_by_r²SCAN+rVV10_in_cm⁻¹": 0, "top_of_the_phonon_spectrum_by_r²SCAN+rVV10_in_cm⁻¹": 207, "mean_phonon_frequency_by_r²SCAN+rVV10_in_cm⁻¹": 124, "ratio_of_the_lowest_phonon_gap's_upper_edge_to_its_lower_(1_if_there_is_no_gap)_by_r²SCAN+rVV10": 1.24, "zero-point_energy_by_r²SCAN+rVV10_in_meV_per_atom": 23.0, "vibrational_entropy_at_298_K_by_r²SCAN+rVV10_in_J/(K·mol_of_atoms)": 43.2, "harmonic_heat_capacity_at_298_K_by_r²SCAN+rVV10_in_J/(K·mol_of_atoms)": 24.0}, "structure": {"cell": {"a": 4.317, "c": 7.041}, "sites": [["Cd", "2b", "1/3", "2/3", 0], ["Se", "2b", "1/3", "2/3", 0.3759]], "relaxed_in": "r²SCAN+rVV10", "starting_structure": "a measured one from the Crystallography Open Database"}, "notes_on_the_results": {"notes": ["Stability: no mode is imaginary at the wavevectors that were calculated, and the interpolation finds none between them, though it can miss a weak instability to a uniform strain.", "At Γ the optical modes are at 32 (×2), 123, 165, 170 (×2), 173 (×2) and 188 cm⁻¹. That is without the field of a longitudinal wave, with which the highest is 207 cm⁻¹. No mode elsewhere is higher.", "On the zone's boundary, where a wave doubles the cell, the lowest mode at each point is 27 cm⁻¹ at A, 31 cm⁻¹ at M and 37 cm⁻¹ at L. The softest has 62% of its kinetic energy on Cd and 38% on Se, and moves the atoms mostly perpendicular to c.", "Branches, with each element's share of their kinetic energy: 6 from 0 to 133 cm⁻¹ (73% Cd, 27% Se); 6 from 165 to 207 cm⁻¹ (73% Se, 27% Cd). The gap between them is 32 cm⁻¹ wide, and the frequency of its upper edge is 1.24 times that of its lower edge.", "The mean frequency is 124 cm⁻¹. By element it is 99 for Cd and 148 for Se. At 298 K the root-mean-square displacement along one axis, averaged over all directions, is 0.150 Å for Cd and 0.131 Å for Se.", "The zero-point energy is 23.0 meV per atom, and the vibrational free energy, with it, is −54 meV per atom at 298 K, −218 at 600 K and −497 at 1000 K. At 298 K the entropy is 43.2 and the heat capacity at constant volume 24.0 J/(K·mol of atoms), which is 96% of 3R. These leave out anharmonicity and thermal expansion.", "Along (ζ, 0, 0), ζ = 0: 0 (×3), 32 (×2), 123, 165, 170, 173 (×2), 188, 207; ζ = 1/8*: 15, 16, 34, 40, 47, 120, 166, 170, 175, 175, 189, 205; ζ = 1/4: 26, 31, 39, 58, 75, 122, 170, 173, 175, 179, 192, 201; ζ = 3/8*: 30, 41, 43, 57, 101, 130, 171, 174, 175, 182, 191, 196; ζ = 1/2: 31, 39, 50, 55, 113, 133, 171, 176, 176, 184, 187, 195.", "Along (ζ, ζ, 0), ζ = 0: as above; ζ = 1/6*: 35, 37, 47, 57, 81, 123, 171, 171, 178, 181, 193, 197; ζ = 1/4: 47, 48, 54, 57, 105, 128, 166, 175, 183, 184, 191, 195; ζ = 1/3*: 52, 54 (×2), 56, 121 (×2), 170 (×2), 186 (×2), 187, 197; ζ = 1/2: 31, 39, 50, 55, 113, 133, 171, 176, 176, 184, 187, 195.", "Along (0, 0, ζ), ζ = 0: 0 (×3), 32 (×2), 123, 170 (×2), 173 (×2), 188, 206; ζ = 1/8*: 8 (×2), 23, 31 (×2), 120, 170 (×2), 173 (×2), 189, 205; ζ = 1/4*: 16 (×2), 31 (×2), 45, 112, 170 (×2), 173 (×2), 192, 204; ζ = 3/8*: 22 (×2), 30 (×2), 66, 100, 170 (×2), 172 (×2), 195, 202; ζ = 1/2: 27 (×4), 84 (×2), 171 (×4), 199 (×2)."]}, "run_times": {"this_calculation": ["r²SCAN+rVV10 single point, 5 runs (4 atoms, 384 k-points): 41 s to 2.8 min each on 4 vCPUs (Intel Xeon), summing to 10 min.", "r²SCAN+rVV10 single point, 24 runs: from 38 s (8 atoms, 192 k-points) to 4.6 min (16 atoms, 96 k-points) on 16 vCPUs (Intel Xeon), summing to 34 min.", "r²SCAN DFPT permittivity and Born charges with their ground state (4 atoms, 245 k-points, 1,568-point k-mesh for the field's response in a reduced basis): 3.5 min on 4 vCPUs (Intel Xeon).", "phonopy, phonon spectrum and thermal properties from given force constants (4 atoms): 1 s on 4 vCPUs (Intel Xeon).", "phonopy, phonon dispersion from given force constants (4 atoms): 1 s on 4 vCPUs (Intel Xeon).", "Together these used 10 vCPU-hours."]}}